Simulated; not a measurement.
{"material": "amorphous Sc₀.₇Si₀.₃O₁.₆₅ on InGaAs₂", "family": "amorphous insulators on silicon, germanium and other cubic channels", "design": {"channel": "InGaAs2", "host": "Sc", "guest": "Si", "share": 0.3, "nitrogen": 0}, "what": "one cell of amorphous Sc₀.₇Si₀.₃O₁.₆₅", "formula": "Sc28O66Si12", "method": "Quenched from the melt with the learned potential PET-MAD, which also gave the vibrations, and relaxed with its cell in r²SCAN (our DFT code). The gap with vibrations is from one snapshot, so its difference from the gap at rest is noisy. A gap is at Γ. It passes over one filled level for every 20 anions, and up to as many empty ones that are spread over fewer than ten atoms. The number of empty levels that are passed over is 0 in r²SCAN, 0 in HSE06, and in dielectric-dependent PBE0 0 at rest and 1 in the snapshot. So those four gaps may not all end on the same level. With no empty level passed over in each, and the same filled ones, the gaps would be 4.39, 5.59, 6.85 and 6.56 eV. Our DFT code is version 0.2.0, and VASP is version 6.6.1, in our patched build r10. PET-MAD gives forces in two ways, as the gradient of its energy and by a quicker direct prediction, which needn't agree with it. This cell was quenched with the gradient, and the glasses in the method's own check against measurements with the direct forces. The optical permittivity is from r²SCAN in VASP.", "check_against_measurements": {"summary": "This method failed its check, against internal photoemission from one group on 12 channels and photoemission from seven groups on silicon. Between channels, a change in the insulator's conduction edge over the channel's valence edge was 0.68 eV off (root mean square), where 0.5 was allowed and predicting no change gives 0.70. A change of insulator was 0.69 eV off for electrons, against 0.64, and 0.87 for holes, against 0.92. Without silica, both were about twice as far off as predicting no change. Against internal photoemission, the conduction edges of insulators other than silica lay 0.5 eV too low on silicon, on average, and 0.5 eV too high on germanium. Barriers for holes were 0.7 eV too high on average, and Al₂O₃'s and HfO₂'s on silicon 0.9 to 2.3 eV too high. Nine of the alloy channels weren't compared, SiGe among them. The channel's gap, which the barrier for electrons subtracts, is unchecked, as are the density, the permittivity and the bonds.", "properties": {}}, "caveats": ["By our own rule, a cell is partly crystallised if its cations' strongest Bragg peak is over half a perfect crystal's. Glassy ones have 0.15 to 0.4 of it, and some lie between.", "The hybrid's gaps of these glasses can miss those of real films by about 2 eV either way. Silica's is 9.9 eV against a measured 8.9 (Afanas'ev and Stesmans, 2000)."], "quench_ps": 14.1, "partly_crystallised": false, "density_g_cm3": 3.116, "optical_permittivity_zz": 3.33, "gap_ev": {"r2scan": 4.393, "hse06": 5.588, "dielectric_dependent_pbe0": 6.851, "dielectric_dependent_pbe0_with_vibrations": 6.743}, "cations": {"Sc": {"anions_around": 5.643, "median_bond_angstrom": 2.109}, "Si": {"anions_around": 4.0, "median_bond_angstrom": 1.633}}, "largest_force_left_ev_angstrom": 0.044, "structure_from_learned_potential": {"lattice_angstrom": [[11.217, 0.0, 0.0], [0.0, 11.217, 0.0], [0.0, 0.0, 11.217]], "sites_fractional": [["Sc", 0.8462, 0.066, 0.956], ["O", 0.8773, 0.7312, 0.0906], ["O", 0.924, 0.7291, 0.3406], ["Sc", 0.9701, 0.3921, 0.0086], ["Si", 0.0506, 0.9734, 0.7115], ["O", 0.8602, 0.4916, 0.1211], ["O", 0.6028, 0.4041, 0.9622], ["Si", 0.357, 0.4022, 0.2362], ["O", 0.5967, 0.1187, 0.1971], ["O", 0.7596, 0.7838, 0.629], ["O", 0.2864, 0.8676, 0.2556], ["O", 0.6626, 0.3734, 0.2076], ["O", 0.6816, 0.1646, 0.9575], ["O", 0.8413, 0.9617, 0.3634], ["Si", 0.492, 0.0182, 0.1858], ["Sc", 0.0696, 0.6929, 0.7405], ["Si", 0.353, 0.9185, 0.3746], ["O", 0.7841, 0.5078, 0.3755], ["Sc", 0.4307, 0.6068, 0.7455], ["Sc", 0.5932, 0.2521, 0.3578], ["O", 0.5787, 0.5146, 0.6958], ["Sc", 0.4874, 0.3807, 0.5957], ["Sc", 0.7411, 0.3086, 0.8551], ["Si", 0.4861, 0.357, 0.8834], ["O", 0.988, 0.1361, 0.3397], ["O", 0.5477, 0.2894, 0.7704], ["O", 0.0062, 0.4729, 0.3024], ["Sc", 0.2242, 0.4924, 0.9633], ["O", 0.1753, 0.6105, 0.2956], ["O", 0.5039, 0.7462, 0.6472], ["O", 0.9708, 0.0282, 0.8207], ["O", 0.3516, 0.513, 0.622], ["Sc", 0.0751, 0.1936, 0.8342], ["Sc", 0.5429, 0.1044, 0.8359], ["O", 0.9454, 0.7339, 0.8559], ["Si", 0.8441, 0.7597, 0.9503], ["O", 0.7883, 0.2883, 0.686], ["O", 0.1396, 0.8652, 0.7552], ["O", 0.3963, 0.0593, 0.7363], ["Sc", 0.579, 0.2595, 0.0969], ["Sc", 0.2045, 0.9526, 0.1148], ["O", 0.9109, 0.2329, 0.9129], ["Sc", 0.7063, 0.5444, 0.0445], ["Sc", 0.5981, 0.8172, 0.9833], ["Sc", 0.8396, 0.3792, 0.2648], ["Si", 0.8549, 0.1036, 0.3932], ["O", 0.2903, 0.8626, 0.9733], ["Sc", 0.9363, 0.4214, 0.7167], ["O", 0.0661, 0.298, 0.6924], ["O", 0.9612, 0.28, 0.1553], ["Si", 0.5226, 0.7768, 0.5041], ["Sc", 0.2709, 0.2122, 0.0536], ["Sc", 0.613, 0.5396, 0.3167], ["O", 0.9852, 0.9518, 0.59], ["Sc", 0.9384, 0.5781, 0.4557], ["O", 0.8288, 0.1178, 0.5344], ["O", 0.2831, 0.986, 0.4761], ["O", 0.4664, 0.7096, 0.9132], ["O", 0.7863, 0.8945, 0.9604], ["O", 0.3848, 0.4531, 0.8613], ["O", 0.5638, 0.929, 0.8512], ["O", 0.1436, 0.3231, 0.9478], ["O", 0.6806, 0.0781, 0.7122], ["O", 0.1582, 0.0765, 0.7027], ["O", 0.444, 0.2873, 0.2375], ["O", 0.0713, 0.8476, 0.1579], ["O", 0.6058, 0.6688, 0.4542], ["O", 0.7204, 0.6833, 0.9264], ["O", 0.2011, 0.0867, 0.94], ["Sc", 0.911, 0.8693, 0.2132], ["O", 0.0918, 0.5163, 0.7495], ["O", 0.8491, 0.5248, 0.6048], ["Si", 0.1424, 0.4809, 0.3542], ["Si", 0.0055, 0.1489, 0.1948], ["O", 0.3277, 0.2832, 0.5885], ["O", 0.6075, 0.2154, 0.5372], ["O", 0.3011, 0.3957, 0.1019], ["O", 0.9993, 0.7063, 0.574], ["O", 0.4175, 0.5296, 0.2691], ["O", 0.9213, 0.0497, 0.1242], ["O", 0.7742, 0.2119, 0.3371], ["O", 0.1101, 0.4839, 0.4944], ["O", 0.4406, 0.2401, 0.9615], ["O", 0.2557, 0.6581, 0.8467], ["Sc", 0.6968, 0.6122, 0.6102], ["Sc", 0.2708, 0.9728, 0.8295], ["O", 0.5768, 0.9089, 0.5156], ["O", 0.5473, 0.4079, 0.4326], ["O", 0.373, 0.0647, 0.1146], ["O", 0.404, 0.7826, 0.4165], ["Sc", 0.9981, 0.622, 0.1761], ["O", 0.0745, 0.5387, 0.0413], ["Sc", 0.3262, 0.6837, 0.2469], ["Sc", 0.2013, 0.4155, 0.6339], ["Si", 0.7247, 0.1785, 0.6137], ["Sc", 0.8922, 0.8338, 0.5075], ["O", 0.5405, 0.8975, 0.1264], ["O", 0.4585, 0.0044, 0.3271], ["O", 0.2413, 0.3811, 0.325], ["O", 0.3009, 0.6495, 0.0737], ["Sc", 0.634, 0.8977, 0.6819], ["O", 0.6218, 0.6288, 0.1616], ["O", 0.8488, 0.4478, 0.8767], ["Si", 0.3284, 0.7248, 0.9541], ["Sc", 0.2996, 0.113, 0.596], ["O", 0.1452, 0.1259, 0.1656]]}, "structure_after_r2scan": {"lattice_angstrom": [[11.119, 0.065, -0.008], [0.065, 11.376, -0.29], [-0.008, -0.29, 11.178]], "sites_fractional": [["Sc", 0.846, 0.0679, 0.9526], ["O", 0.8802, 0.717, 0.0923], ["O", 0.9257, 0.7123, 0.3483], ["Sc", 0.9712, 0.3869, 0.0236], ["Si", 0.0486, 0.9708, 0.7029], ["O", 0.8559, 0.4875, 0.1405], ["O", 0.6031, 0.4035, 0.9707], ["Si", 0.3535, 0.4058, 0.2293], ["O", 0.5952, 0.1209, 0.1968], ["O", 0.7589, 0.7708, 0.6016], ["O", 0.2833, 0.8692, 0.2458], ["O", 0.6634, 0.3654, 0.2201], ["O", 0.6824, 0.1635, 0.9554], ["O", 0.843, 0.9625, 0.3489], ["Si", 0.4912, 0.0209, 0.1833], ["Sc", 0.0788, 0.6908, 0.7425], ["Si", 0.3485, 0.9217, 0.3676], ["O", 0.7734, 0.5106, 0.4046], ["Sc", 0.4385, 0.6086, 0.7412], ["Sc", 0.592, 0.25, 0.3557], ["O", 0.5859, 0.5171, 0.6813], ["Sc", 0.4897, 0.3773, 0.5965], ["Sc", 0.741, 0.3068, 0.8607], ["Si", 0.4856, 0.3581, 0.8879], ["O", 0.9923, 0.1354, 0.3429], ["O", 0.552, 0.2905, 0.7731], ["O", 0.0052, 0.4695, 0.3191], ["Sc", 0.2142, 0.4958, 0.9559], ["O", 0.1727, 0.6077, 0.2994], ["O", 0.4893, 0.7519, 0.6443], ["O", 0.9632, 0.0274, 0.8112], ["O", 0.353, 0.5074, 0.6262], ["Sc", 0.0729, 0.1918, 0.8326], ["Sc", 0.5454, 0.1038, 0.8299], ["O", 0.9526, 0.7357, 0.8588], ["Si", 0.8516, 0.7564, 0.956], ["O", 0.7895, 0.2852, 0.6911], ["O", 0.1359, 0.8653, 0.75], ["O", 0.3963, 0.0532, 0.738], ["Sc", 0.5803, 0.2591, 0.097], ["Sc", 0.2053, 0.9621, 0.11], ["O", 0.9101, 0.2314, 0.9195], ["Sc", 0.7185, 0.55, 0.0397], ["Sc", 0.6002, 0.8221, 0.9754], ["Sc", 0.8373, 0.3796, 0.2818], ["Si", 0.8576, 0.1018, 0.3903], ["O", 0.2906, 0.8652, 0.9685], ["Sc", 0.9393, 0.4229, 0.7329], ["O", 0.066, 0.2977, 0.6959], ["O", 0.9633, 0.2855, 0.1702], ["Si", 0.5093, 0.7743, 0.5013], ["Sc", 0.2711, 0.2166, 0.0521], ["Sc", 0.6029, 0.5329, 0.3116], ["O", 0.9873, 0.9506, 0.5777], ["Sc", 0.9489, 0.5769, 0.4745], ["O", 0.83, 0.1142, 0.5321], ["O", 0.2761, 0.9911, 0.4705], ["O", 0.4685, 0.7126, 0.9121], ["O", 0.8055, 0.8934, 0.992], ["O", 0.3866, 0.455, 0.8618], ["O", 0.5848, 0.9313, 0.8462], ["O", 0.1404, 0.3211, 0.9472], ["O", 0.6786, 0.0767, 0.7023], ["O", 0.1568, 0.0721, 0.7016], ["O", 0.4406, 0.2911, 0.2254], ["O", 0.0626, 0.8736, 0.1488], ["O", 0.5844, 0.6626, 0.4456], ["O", 0.7243, 0.69, 0.9242], ["O", 0.1983, 0.0874, 0.9385], ["Sc", 0.8979, 0.8888, 0.1812], ["O", 0.0989, 0.5128, 0.7698], ["O", 0.8644, 0.5255, 0.6218], ["Si", 0.1458, 0.483, 0.3612], ["Si", 0.0081, 0.1551, 0.1998], ["O", 0.3293, 0.2785, 0.5989], ["O", 0.6091, 0.2186, 0.5359], ["O", 0.2946, 0.4003, 0.0965], ["O", 0.0088, 0.7104, 0.5789], ["O", 0.4134, 0.5325, 0.2638], ["O", 0.9181, 0.0653, 0.1216], ["O", 0.7772, 0.2112, 0.3408], ["O", 0.1225, 0.4902, 0.5041], ["O", 0.4403, 0.2421, 0.9592], ["O", 0.2577, 0.663, 0.8386], ["Sc", 0.7025, 0.593, 0.5761], ["Sc", 0.2685, 0.9697, 0.826], ["O", 0.5694, 0.9026, 0.5117], ["O", 0.538, 0.404, 0.4306], ["O", 0.3741, 0.0669, 0.11], ["O", 0.3924, 0.7874, 0.4102], ["Sc", 0.9864, 0.6147, 0.1956], ["O", 0.0716, 0.5328, 0.0532], ["Sc", 0.3186, 0.6847, 0.244], ["Sc", 0.2047, 0.4111, 0.6419], ["Si", 0.7251, 0.1776, 0.6126], ["Sc", 0.8975, 0.8282, 0.4921], ["O", 0.5435, 0.9002, 0.1226], ["O", 0.4546, 0.0063, 0.3238], ["O", 0.2436, 0.3833, 0.3239], ["O", 0.2963, 0.6551, 0.0672], ["Sc", 0.6414, 0.891, 0.6701], ["O", 0.6234, 0.6176, 0.1628], ["O", 0.8459, 0.4464, 0.8952], ["Si", 0.328, 0.7276, 0.9509], ["Sc", 0.3004, 0.1111, 0.5997], ["O", 0.148, 0.1343, 0.1658]]}, "run_times": ["r²SCAN and HSE06 on the channel's crystal in our DFT code (8 atoms): 279 s on 16 vCPUs (AMD EPYC).", "melt and quench of the insulator on the channel with PET-MAD, 10 runs (251 atoms): 614 to 1,369 s each on 16 vCPUs (AMD EPYC, Intel Xeon).", "r²SCAN relaxation of the stack in our DFT code, 10 runs (251 atoms): 253 to 1,105 s each on 16 vCPUs (AMD EPYC, Intel Xeon).", "melt, quench and vibrations of the glass with PET-MAD, on its energy's gradient, 6 runs (106 atoms): 4,862 to 5,026 s each on 4 vCPUs (AMD EPYC).", "r²SCAN relaxation of the glass in our DFT code, 6 runs (106 atoms): 108 to 220 s each on 16 vCPUs (AMD EPYC, Intel Xeon).", "levels of the glass in our DFT code, once with HSE06 and twice with dielectric-dependent PBE0, 6 runs (106 atoms): 182 to 493 s each on 16 vCPUs (AMD EPYC, Intel Xeon)."]}